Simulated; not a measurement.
{"formula": "ZnBeI4", "space_group": "I222", "property": "refractive index and optical absorption", "method": {"name": "r²SCAN with spin–orbit coupling, by independent particles, with the shift that would give HSE06's gap without the coupling, and without excitons, local fields or phonons", "program": "dft", "known_error": "In our tests it missed 15 measured gaps of compounds of Tl, Pb or Bi by 0.4 eV on average, mostly too low, and eight refractive indices were 4% too high."}, "notes": ["Each transition is smeared by 0.1 eV, which limits how well an onset is placed.", "Local fields would lower the index and the absorption most for light polarised perpendicular to its chains.", "The onsets rest on HSE06's gap, which is too narrow in such halides, and leave out excitons, which lower a real edge and so take back part of that error. In our tests on five, that gap lay from 1.5 eV under the measured edge of absorption to 0.3 above it.", "The remaining notes are on the crystal's structure and ground state.", "The gap of a halide in r²SCAN+rVV10 is typically 25 to 35% too narrow, by our tests.", "With spin–orbit coupling a gap in r²SCAN+rVV10 is usually too narrow, so it needn't be nearer the real one than the gap without."], "values": {"refractive_index_at_long_wavelengths": 2.01, "electronic_permittivity": 4.02, "refractive_index_at_589_nm": 2.07, "refractive_index_at_589_nm_by_polarisation": {"along a": 2.13, "along b": 2.03, "along c": 2.04}, "birefringence_at_long_wavelengths": 0.089, "birefringence_at_589_nm": 0.1, "abbe_number": 23, "onset_of_direct_absorption_at_1_per_μm_eV": 4.21, "onset_above_band_gap_eV": 0.48, "onset_of_direct_absorption_at_10_per_μm_eV": 4.48, "direct_absorption_at_589_nm_per_μm": 0, "efficiency_of_an_ideal_solar_cell_0.5_μm_thick_by_direct_absorption_percent": 0.0}, "structure": {"cell": {"a": 6.323, "b": 6.067, "c": 11.266}, "sites": [["Zn", "2a", 0, 0, 0], ["Be", "2b", 0.5, 0, 0], ["I", "8k", 0.2285, 0.27, 0.3771]], "relaxed_in": "r²SCAN+rVV10", "starting_structure": "a calculated one from the Open Quantum Materials Database"}, "ground_state": {"method": "r²SCAN+rVV10", "program": "dft", "energy_above_hull_meV_per_atom": 26, "magnetic_order": "none"}, "notes_on_the_results": {"notes": ["Every transition is moved up by 0.59 eV, which without the coupling would make the least direct gap 4.49 eV, as in HSE06. The coupling narrows r²SCAN's least direct gap by 0.35 eV, to 3.55 eV, which the shift makes 4.14 eV. It narrows r²SCAN's band gap by 0.35 eV, and the same change turns the 4.08 eV in HSE06 into 3.73 eV.", "The polarisations' onsets lie close together: their spread, from where one reaches 1 per μm to where all do, is 0.08 eV.", "Up to 11 eV, the mean ε₂, smoothed by 0.1 eV, has a peak of 8.6 at 7.8 eV.", "Without the coupling, by the same functional and shift, absorption would reach 1 per μm at 4.49 eV, which is 0.41 eV above its band gap of 4.08 eV; the index at 589 nm would be 2.06; the Abbe number would be 23.7; a film's efficiency would be 0.0%."]}, "run_times": {"this_property": ["r²SCAN single point, 2 runs (6 atoms): 11 s (48 k-points) and 23 s (180 k-points) on 4 vCPUs (Intel Xeon).", "r²SCAN single point with band energies, 2 runs (6 atoms, 48 k-points): 21 s (bands at 37 k-points) and 31 s (bands at 76 k-points) on 4 vCPUs (Intel Xeon).", "HSE06 single point with band energies (6 atoms, 3×3×3 k-mesh, bands at 9 k-points): 26 s on 16 vCPUs (Intel Xeon).", "r²SCAN+SOC single point with band energies (6 atoms, 48 k-points, with a search for the band edges over many further k-points): 15 s on 16 vCPUs (Intel Xeon).", "r²SCAN+SOC single point with independent-particle optics (6 atoms, 75 k-points, 4,800-point k-mesh for the optics, 158 bands): 14 min on 16 vCPUs (Intel Xeon).", "r²SCAN single point with independent-particle optics (6 atoms, 75 k-points, 4,800-point k-mesh for the optics, 79 bands): 2.1 min on 16 vCPUs (Intel Xeon).", "r²SCAN single point with independent-particle optics (6 atoms, 75 k-points, 79 bands, k·p interpolation between the k-points): 63 s on 4 vCPUs (Intel Xeon).", "Together these used 4.5 vCPU-hours."]}}